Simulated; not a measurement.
{"material": "amorphous Al₂O₃ on Ge", "family": "amorphous insulators on silicon, germanium and other cubic channels", "design": {"channel": "Ge", "host": "Al", "guest": "Al", "share": 0.3, "nitrogen": 0}, "what": "one periodic stack of amorphous Al₂O₃ and Ge(001), with two interfaces", "formula": "Al60Ge88O106", "method": "A stack is periodic, with two abrupt interfaces on Ge(001), and has no native oxide, interlayer, hydrogen or fixed charge. The insulator has just enough extra anions to take the electrons of the faces' cut bonds. The insulator was melted and quenched between the faces by the learned potential PET-MAD, with every mass set to 25 u, under restraints that keep the channel whole, its back bonds free of anions, the anions apart and the film unpolarised. Then r²SCAN relaxed it for up to about eight steps at one k-point, with the channel's inner planes held, and lined up the two sides by the potentials at their atoms. The insulator's edges are medians over 6 cells of the glass alone, which PET-MAD quenched and r²SCAN relaxed. They are from PBE0 with 1/ε∞ of exact exchange, in one snapshot of PET-MAD's zero-point and 300 K vibrations. The channel's edges are HSE06's at r²SCAN's lattice, with the valence edge raised as spin–orbit coupling raises r²SCAN's. The code is our DFT code, but for the channel's lattice and spin–orbit shift and the glass's ε∞, which are VASP's.", "check_against_measurements": {"summary": "This method failed its check, against internal photoemission from one group on 12 channels and photoemission from seven groups on silicon. Between channels, a change in the insulator's conduction edge over the channel's valence edge was 0.68 eV off (root mean square), where 0.5 was allowed and predicting no change gives 0.70. A change of insulator was 0.69 eV off for electrons, against 0.64, and 0.87 for holes, against 0.92. Without silica, both were about twice as far off as predicting no change. Against internal photoemission, the conduction edges of insulators other than silica lay 0.5 eV too low on silicon, on average, and 0.5 eV too high on germanium. Barriers for holes were 0.7 eV too high on average, and Al₂O₃'s and HfO₂'s on silicon 0.9 to 2.3 eV too high. Nine of the alloy channels weren't compared, SiGe among them. The channel's gap, which the barrier for electrons subtracts, is unchecked, as are the density, the permittivity and the bonds.", "properties": {}}, "caveats": ["The potential feels no long-range field, and it sets where the ions near the interface end up, and so the interface's dipole. Melting eight pairs again in r²SCAN moved their mean barriers by up to 0.7 eV, and the standard errors leave that out.", "A stack has a gap if r²SCAN gives it over 0.3 eV at its one k-point. The others are averaged in, and the mean is unsound if they are the majority.", "By our own rule, a cell is partly crystallised if its cations' strongest Bragg peak is over half a perfect crystal's. Glassy ones have 0.15 to 0.4 of it, and some lie between.", "The hybrid's gaps of these glasses can miss those of real films by about 2 eV either way. Silica's is 9.9 eV against a measured 8.9 (Afanas'ev and Stesmans, 2000)."], "against_photoemission": "In this design's mean, the insulator's conduction edge over the channel's valence edge is 0.47 eV above one group's measured value, and the barrier for holes is 0.73 eV above what follows from that group's gap of the insulator.", "this_stack": {"electron_barrier_ev": 2.478, "hole_barrier_ev": 4.154, "r2scan_gap_at_one_k_point_ev": 0.927}, "mean_of_all_stacks": {"electron_barrier_ev": 2.698, "hole_barrier_ev": 3.934, "percent_with_a_gap": 90.0}, "partly_crystallised": false, "strongest_bragg_peak_of_the_cations": 0.279, "mean_atom_of_the_channel_faces": {"bonds_to_insulator_anions": 2.0, "bonds_to_insulator_cations": 0.0, "bonds_along_the_face": 0.0, "share_with_under_four_bonds": 0.0}, "largest_force_left_ev_angstrom": 0.145, "quench_ps": 13.8, "structure_from_learned_potential": {"lattice_angstrom": [[11.361, 0.0, 0.0], [0.0, 11.361, 0.0], [0.0, 0.0, 31.53]], "sites_fractional": [["Ge", 0.9862, 0.9865, 0.4559], ["Ge", 0.2922, 0.2649, 0.4487], ["Ge", 0.0315, 0.5066, 0.4507], ["Ge", 0.243, 0.7258, 0.4516], ["Ge", 0.522, 0.0217, 0.4435], ["Ge", 0.7294, 0.2309, 0.4494], ["Ge", 0.4952, 0.4815, 0.4519], ["Ge", 0.7771, 0.7655, 0.4555], ["Ge", 0.1397, 0.3691, 0.4064], ["Ge", 0.3879, 0.1327, 0.3994], ["Ge", 0.1326, 0.8793, 0.4106], ["Ge", 0.3824, 0.6198, 0.4066], ["Ge", 0.6278, 0.376, 0.4048], ["Ge", 0.881, 0.1234, 0.4079], ["Ge", 0.6335, 0.8693, 0.4073], ["Ge", 0.8826, 0.6194, 0.4092], ["Ge", 0.0039, 0.2508, 0.3626], ["Ge", 0.2517, 0.0023, 0.3619], ["Ge", 0.0039, 0.7536, 0.3635], ["Ge", 0.2532, 0.5009, 0.3607], ["Ge", 0.5082, 0.2568, 0.3572], ["Ge", 0.7531, 0.0004, 0.3616], ["Ge", 0.5031, 0.7494, 0.3622], ["Ge", 0.7539, 0.5035, 0.3622], ["Ge", 0.125, 0.125, 0.3153], ["Ge", 0.375, 0.375, 0.3153], ["Ge", 0.125, 0.625, 0.3153], ["Ge", 0.375, 0.875, 0.3153], ["Ge", 0.625, 0.125, 0.3153], ["Ge", 0.875, 0.375, 0.3153], ["Ge", 0.625, 0.625, 0.3153], ["Ge", 0.875, 0.875, 0.3153], ["Ge", 0.0, 0.0, 0.2702], ["Ge", 0.25, 0.25, 0.2702], ["Ge", 0.0, 0.5, 0.2702], ["Ge", 0.25, 0.75, 0.2702], ["Ge", 0.5, 0.0, 0.2702], ["Ge", 0.75, 0.25, 0.2702], ["Ge", 0.5, 0.5, 0.2702], ["Ge", 0.75, 0.75, 0.2702], ["Ge", 0.125, 0.375, 0.2252], ["Ge", 0.375, 0.125, 0.2252], ["Ge", 0.125, 0.875, 0.2252], ["Ge", 0.375, 0.625, 0.2252], ["Ge", 0.625, 0.375, 0.2252], ["Ge", 0.875, 0.125, 0.2252], ["Ge", 0.625, 0.875, 0.2252], ["Ge", 0.875, 0.625, 0.2252], ["Ge", 0.0, 0.25, 0.1802], ["Ge", 0.25, 0.0, 0.1802], ["Ge", 0.0, 0.75, 0.1802], ["Ge", 0.25, 0.5, 0.1802], ["Ge", 0.5, 0.25, 0.1802], ["Ge", 0.75, 0.0, 0.1802], ["Ge", 0.5, 0.75, 0.1802], ["Ge", 0.75, 0.5, 0.1802], ["Ge", 0.125, 0.125, 0.1351], ["Ge", 0.375, 0.375, 0.1351], ["Ge", 0.125, 0.625, 0.1351], ["Ge", 0.375, 0.875, 0.1351], ["Ge", 0.625, 0.125, 0.1351], ["Ge", 0.875, 0.375, 0.1351], ["Ge", 0.625, 0.625, 0.1351], ["Ge", 0.875, 0.875, 0.1351], ["Ge", 0.0008, 0.9969, 0.0876], ["Ge", 0.244, 0.2591, 0.088], ["Ge", 0.9939, 0.5094, 0.0903], ["Ge", 0.2455, 0.757, 0.0882], ["Ge", 0.4923, 0.0081, 0.0909], ["Ge", 0.7572, 0.2428, 0.0901], ["Ge", 0.5024, 0.5001, 0.0886], ["Ge", 0.7422, 0.7608, 0.091], ["Ge", 0.1162, 0.3901, 0.0438], ["Ge", 0.3779, 0.1398, 0.0442], ["Ge", 0.1246, 0.8834, 0.0378], ["Ge", 0.3719, 0.6282, 0.0459], ["Ge", 0.6417, 0.3768, 0.0477], ["Ge", 0.8701, 0.1105, 0.0414], ["Ge", 0.6124, 0.8801, 0.0473], ["Ge", 0.872, 0.6448, 0.0473], ["Ge", 0.0092, 0.2387, 0.0038], ["Ge", 0.276, 0.0014, 0.9968], ["Ge", 0.0125, 0.732, 0.9945], ["Ge", 0.231, 0.5333, 0.9995], ["Ge", 0.5324, 0.2457, 0.0022], ["Ge", 0.7116, 0.008, 0.9971], ["Ge", 0.4724, 0.7749, 0.0012], ["Ge", 0.7681, 0.5051, 0.0046], ["O", 0.1812, 0.3043, 0.5478], ["O", 0.2978, 0.253, 0.6446], ["Al", 0.9414, 0.8419, 0.743], ["Al", 0.796, 0.8603, 0.548], ["O", 0.3435, 0.6475, 0.5838], ["Al", 0.0589, 0.5199, 0.6516], ["O", 0.7742, 0.0734, 0.8061], ["O", 0.2429, 0.1572, 0.4832], ["O", 0.2854, 0.0648, 0.8519], ["Al", 0.7875, 0.2206, 0.8296], ["Al", 0.7978, 0.6264, 0.7053], ["O", 0.9034, 0.5269, 0.6862], ["O", 0.3196, 0.5043, 0.9554], ["Al", 0.3379, 0.5428, 0.6281], ["O", 0.3938, 0.3717, 0.4716], ["Al", 0.3321, 0.1863, 0.7431], ["O", 0.181, 0.3219, 0.8328], ["O", 0.8149, 0.2502, 0.5782], ["O", 0.4671, 0.8986, 0.5713], ["O", 0.5871, 0.5484, 0.4898], ["O", 0.0013, 0.4546, 0.5014], ["Al", 0.7124, 0.2623, 0.697], ["O", 0.4385, 0.4239, 0.6269], ["O", 0.5326, 0.7187, 0.7237], ["Al", 0.9165, 0.3818, 0.7091], ["O", 0.307, 0.5148, 0.8637], ["O", 0.122, 0.6303, 0.461], ["O", 0.6562, 0.2867, 0.8075], ["O", 0.7472, 0.2698, 0.5061], ["Al", 0.1554, 0.4335, 0.7293], ["Al", 0.0223, 0.903, 0.9143], ["O", 0.752, 0.7427, 0.6683], ["O", 0.0433, 0.492, 0.8258], ["O", 0.896, 0.3212, 0.822], ["O", 0.605, 0.3147, 0.6603], ["Al", 0.5139, 0.2341, 0.8237], ["Al", 0.4615, 0.026, 0.5398], ["O", 0.8834, 0.8722, 0.472], ["O", 0.0205, 0.3835, 0.7529], ["O", 0.2312, 0.2908, 0.7215], ["Al", 0.2945, 0.9617, 0.6971], ["O", 0.0859, 0.1681, 0.7948], ["O", 0.2695, 0.8088, 0.6902], ["Al", 0.7699, 0.3771, 0.5487], ["O", 0.9171, 0.0675, 0.6158], ["O", 0.4761, 0.3521, 0.8615], ["Al", 0.3571, 0.1303, 0.6186], ["O", 0.4978, 0.0842, 0.6308], ["O", 0.9739, 0.0216, 0.9431], ["Al", 0.1752, 0.1677, 0.8428], ["O", 0.8575, 0.4322, 0.8939], ["O", 0.1454, 0.182, 0.9851], ["O", 0.8119, 0.7427, 0.7449], ["O", 0.1238, 0.0559, 0.5704], ["O", 0.6356, 0.1136, 0.4665], ["Al", 0.1952, 0.4758, 0.8266], ["O", 0.9394, 0.2638, 0.9521], ["O", 0.5094, 0.1517, 0.8748], ["Al", 0.1817, 0.9563, 0.6067], ["Al", 0.399, 0.42, 0.7656], ["O", 0.0213, 0.05, 0.5042], ["Al", 0.7945, 0.9972, 0.8572], ["Al", 0.6792, 0.4364, 0.7764], ["Al", 0.6097, 0.6316, 0.9276], ["O", 0.1939, 0.8243, 0.5804], ["O", 0.6288, 0.5648, 0.6504], ["Al", 0.1482, 0.2424, 0.6721], ["O", 0.5152, 0.7902, 0.6365], ["O", 0.9579, 0.7711, 0.9405], ["O", 0.5892, 0.6617, 0.5746], ["O", 0.6737, 0.5559, 0.7332], ["Al", 0.7024, 0.6379, 0.845], ["O", 0.2715, 0.0201, 0.6447], ["Al", 0.7327, 0.1424, 0.5432], ["Al", 0.8924, 0.4887, 0.8448], ["O", 0.445, 0.9127, 0.8889], ["Al", 0.0478, 0.7734, 0.5989], ["Al", 0.2052, 0.1588, 0.5367], ["O", 0.4583, 0.4296, 0.7139], ["O", 0.2483, 0.0519, 0.7402], ["O", 0.1633, 0.8793, 0.8981], ["Al", 0.4382, 0.318, 0.6716], ["Al", 0.2495, 0.4387, 0.9129], ["O", 0.0728, 0.6533, 0.5561], ["Al", 0.0382, 0.3254, 0.8041], ["O", 0.8603, 0.6463, 0.859], ["O", 0.5302, 0.0722, 0.8005], ["O", 0.1022, 0.4278, 0.9214], ["Al", 0.8555, 0.7532, 0.8974], ["O", 0.3453, 0.1118, 0.5628], ["Al", 0.7417, 0.8875, 0.6922], ["Al", 0.2916, 0.9588, 0.894], ["O", 0.5742, 0.5756, 0.8772], ["O", 0.4468, 0.9797, 0.4886], ["O", 0.1667, 0.5592, 0.6971], ["Al", 0.9786, 0.0074, 0.6629], ["Al", 0.659, 0.0492, 0.7691], ["O", 0.771, 0.3554, 0.7366], ["Al", 0.4619, 0.7496, 0.5842], ["Al", 0.9476, 0.1479, 0.915], ["Al", 0.6517, 0.7565, 0.7602], ["O", 0.667, 0.5548, 0.9676], ["O", 0.3724, 0.8828, 0.9834], ["O", 0.0689, 0.2401, 0.6214], ["O", 0.0673, 0.9016, 0.6385], ["Al", 0.1952, 0.1827, 0.9332], ["O", 0.2963, 0.2853, 0.9126], ["O", 0.0037, 0.9555, 0.7703], ["O", 0.8176, 0.0164, 0.5394], ["O", 0.6339, 0.7372, 0.8126], ["O", 0.9446, 0.8537, 0.5669], ["O", 0.8316, 0.14, 0.8776], ["O", 0.4462, 0.9392, 0.7004], ["Al", 0.6696, 0.5964, 0.5329], ["O", 0.0476, 0.7478, 0.7293], ["O", 0.8159, 0.5279, 0.541], ["O", 0.1995, 0.4785, 0.6204], ["O", 0.602, 0.0752, 0.5595], ["O", 0.5057, 0.3113, 0.9537], ["O", 0.5106, 0.4875, 0.7952], ["O", 0.6511, 0.9497, 0.8667], ["O", 0.7019, 0.8485, 0.592], ["O", 0.7389, 0.7422, 0.5124], ["Al", 0.9546, 0.4158, 0.9338], ["O", 0.6551, 0.1333, 0.7208], ["Al", 0.6537, 0.7146, 0.6255], ["O", 0.6592, 0.9774, 0.6591], ["Al", 0.1275, 0.3629, 0.5927], ["O", 0.993, 0.4522, 0.5958], ["Al", 0.0881, 0.0677, 0.7525], ["O", 0.0639, 0.112, 0.6954], ["O", 0.7008, 0.9325, 0.9491], ["Al", 0.1432, 0.7117, 0.6915], ["O", 0.1294, 0.6396, 0.9791], ["O", 0.852, 0.2677, 0.6706], ["Al", 0.5912, 0.9625, 0.6071], ["O", 0.9063, 0.477, 0.9816], ["O", 0.8864, 0.9332, 0.6979], ["O", 0.4018, 0.269, 0.7835], ["O", 0.6231, 0.1299, 0.9835], ["O", 0.063, 0.3768, 0.6799], ["O", 0.7004, 0.7407, 0.9013], ["O", 0.5243, 0.7492, 0.9474], ["Al", 0.9761, 0.5332, 0.5479], ["Al", 0.5926, 0.4346, 0.6221], ["O", 0.7548, 0.5119, 0.8152], ["O", 0.6682, 0.9101, 0.7435], ["O", 0.0905, 0.166, 0.8909], ["O", 0.2945, 0.7344, 0.5038], ["Al", 0.5406, 0.0608, 0.6855], ["Al", 0.5971, 0.8688, 0.9138], ["Al", 0.4653, 0.4989, 0.8501], ["Al", 0.913, 0.2223, 0.6214], ["Al", 0.9718, 0.0135, 0.5582], ["Al", 0.5127, 0.0116, 0.8528], ["O", 0.0633, 0.6764, 0.6418], ["O", 0.256, 0.4795, 0.7737], ["O", 0.4385, 0.1799, 0.7028], ["O", 0.6399, 0.4267, 0.5703], ["Al", 0.451, 0.2648, 0.9065], ["O", 0.8982, 0.8919, 0.8749], ["Al", 0.4313, 0.7774, 0.6859], ["O", 0.4009, 0.6222, 0.671], ["Al", 0.2236, 0.6982, 0.5502], ["Al", 0.537, 0.5704, 0.7002], ["O", 0.2823, 0.0535, 0.9411]]}, "structure_after_r2scan": {"lattice_angstrom": [[11.361, 0.0, 0.0], [0.0, 11.361, 0.0], [0.0, 0.0, 31.53]], "sites_fractional": [["Ge", 0.9845, 0.9879, 0.4552], ["Ge", 0.2845, 0.2595, 0.4487], ["Ge", 0.0248, 0.5061, 0.449], ["Ge", 0.2354, 0.7224, 0.4518], ["Ge", 0.519, 0.0163, 0.4432], ["Ge", 0.7213, 0.2267, 0.448], ["Ge", 0.4835, 0.4739, 0.4503], ["Ge", 0.7785, 0.7674, 0.4526], ["Ge", 0.1354, 0.3676, 0.4067], ["Ge", 0.3859, 0.1311, 0.4], ["Ge", 0.1315, 0.8793, 0.4114], ["Ge", 0.376, 0.6187, 0.4068], ["Ge", 0.6205, 0.373, 0.4041], ["Ge", 0.8776, 0.1241, 0.408], ["Ge", 0.6313, 0.8679, 0.4064], ["Ge", 0.8791, 0.6181, 0.4081], ["Ge", 0.0016, 0.2499, 0.3617], ["Ge", 0.2508, 0.0004, 0.3615], ["Ge", 0.003, 0.7534, 0.3632], ["Ge", 0.2504, 0.4982, 0.3602], ["Ge", 0.5045, 0.2531, 0.3562], ["Ge", 0.7517, 0.9998, 0.361], ["Ge", 0.5003, 0.7469, 0.3615], ["Ge", 0.7507, 0.5008, 0.3613], ["Ge", 0.125, 0.125, 0.3153], ["Ge", 0.375, 0.375, 0.3153], ["Ge", 0.125, 0.625, 0.3153], ["Ge", 0.375, 0.875, 0.3153], ["Ge", 0.625, 0.125, 0.3153], ["Ge", 0.875, 0.375, 0.3153], ["Ge", 0.625, 0.625, 0.3153], ["Ge", 0.875, 0.875, 0.3153], ["Ge", 0.0, 0.0, 0.2702], ["Ge", 0.25, 0.25, 0.2702], ["Ge", 0.0, 0.5, 0.2702], ["Ge", 0.25, 0.75, 0.2702], ["Ge", 0.5, 0.0, 0.2702], ["Ge", 0.75, 0.25, 0.2702], ["Ge", 0.5, 0.5, 0.2702], ["Ge", 0.75, 0.75, 0.2702], ["Ge", 0.125, 0.375, 0.2252], ["Ge", 0.375, 0.125, 0.2252], ["Ge", 0.125, 0.875, 0.2252], ["Ge", 0.375, 0.625, 0.2252], ["Ge", 0.625, 0.375, 0.2252], ["Ge", 0.875, 0.125, 0.2252], ["Ge", 0.625, 0.875, 0.2252], ["Ge", 0.875, 0.625, 0.2252], ["Ge", 0.0, 0.25, 0.1802], ["Ge", 0.25, 0.0, 0.1802], ["Ge", 0.0, 0.75, 0.1802], ["Ge", 0.25, 0.5, 0.1802], ["Ge", 0.5, 0.25, 0.1802], ["Ge", 0.75, 0.0, 0.1802], ["Ge", 0.5, 0.75, 0.1802], ["Ge", 0.75, 0.5, 0.1802], ["Ge", 0.125, 0.125, 0.1351], ["Ge", 0.375, 0.375, 0.1351], ["Ge", 0.125, 0.625, 0.1351], ["Ge", 0.375, 0.875, 0.1351], ["Ge", 0.625, 0.125, 0.1351], ["Ge", 0.875, 0.375, 0.1351], ["Ge", 0.625, 0.625, 0.1351], ["Ge", 0.875, 0.875, 0.1351], ["Ge", 0.9997, 0.9963, 0.0876], ["Ge", 0.2431, 0.2576, 0.0879], ["Ge", 0.9941, 0.5076, 0.0898], ["Ge", 0.2449, 0.7553, 0.088], ["Ge", 0.4919, 0.007, 0.0906], ["Ge", 0.7547, 0.2426, 0.0899], ["Ge", 0.5016, 0.499, 0.0894], ["Ge", 0.7441, 0.7581, 0.0916], ["Ge", 0.1118, 0.3841, 0.0424], ["Ge", 0.3743, 0.1363, 0.0434], ["Ge", 0.1195, 0.8784, 0.0369], ["Ge", 0.3688, 0.6219, 0.0457], ["Ge", 0.6343, 0.3732, 0.0472], ["Ge", 0.8652, 0.1064, 0.0414], ["Ge", 0.6111, 0.8737, 0.0481], ["Ge", 0.8668, 0.6385, 0.0467], ["Ge", 0.001, 0.2332, 0.0031], ["Ge", 0.273, 0.9938, 0.9978], ["Ge", 0.0062, 0.7249, 0.9945], ["Ge", 0.2268, 0.5267, 0.9993], ["Ge", 0.5291, 0.2383, 0.0016], ["Ge", 0.707, 0.9998, 0.9973], ["Ge", 0.4704, 0.7681, 0.0026], ["Ge", 0.7619, 0.4984, 0.0045], ["O", 0.1507, 0.2794, 0.5455], ["O", 0.2719, 0.2311, 0.6431], ["Al", 0.9154, 0.8225, 0.7408], ["Al", 0.7789, 0.85, 0.5479], ["O", 0.3242, 0.6248, 0.5807], ["Al", 0.0356, 0.4993, 0.6501], ["O", 0.7539, 0.0546, 0.8044], ["O", 0.2338, 0.1459, 0.4808], ["O", 0.2669, 0.0495, 0.8519], ["Al", 0.7673, 0.2016, 0.8275], ["Al", 0.7717, 0.6045, 0.7028], ["O", 0.8783, 0.5055, 0.6844], ["O", 0.3093, 0.4935, 0.9541], ["Al", 0.3155, 0.5208, 0.6251], ["O", 0.3835, 0.3672, 0.4726], ["Al", 0.3071, 0.1645, 0.7419], ["O", 0.1586, 0.3029, 0.8322], ["O", 0.7955, 0.2295, 0.5755], ["O", 0.4487, 0.8814, 0.5689], ["O", 0.5776, 0.5389, 0.4877], ["O", 0.9813, 0.449, 0.4979], ["Al", 0.689, 0.2414, 0.696], ["O", 0.4142, 0.4006, 0.6257], ["O", 0.5079, 0.6968, 0.7214], ["Al", 0.8932, 0.3606, 0.7074], ["O", 0.2897, 0.495, 0.862], ["O", 0.1154, 0.6268, 0.4635], ["O", 0.6358, 0.2676, 0.8064], ["O", 0.7396, 0.2646, 0.5038], ["Al", 0.1316, 0.4118, 0.7277], ["Al", 0.0058, 0.8896, 0.9143], ["O", 0.7252, 0.7219, 0.6662], ["O", 0.0234, 0.4744, 0.824], ["O", 0.8756, 0.3044, 0.823], ["O", 0.5796, 0.2925, 0.6605], ["Al", 0.4936, 0.2136, 0.8223], ["Al", 0.4395, 0.0091, 0.5374], ["O", 0.8858, 0.8702, 0.4698], ["O", 0.9965, 0.361, 0.7517], ["O", 0.2071, 0.269, 0.7202], ["Al", 0.2728, 0.9397, 0.6961], ["O", 0.0642, 0.1472, 0.7943], ["O", 0.2475, 0.7872, 0.6884], ["Al", 0.7501, 0.3626, 0.5491], ["O", 0.8954, 0.0473, 0.6148], ["O", 0.46, 0.3339, 0.8605], ["Al", 0.3313, 0.1106, 0.6155], ["O", 0.4735, 0.0684, 0.6281], ["O", 0.9543, 0.0071, 0.9431], ["Al", 0.1551, 0.1489, 0.8416], ["O", 0.8443, 0.4272, 0.8941], ["O", 0.1339, 0.1698, 0.9846], ["O", 0.79, 0.7182, 0.7428], ["O", 0.1044, 0.0353, 0.5722], ["O", 0.6329, 0.1062, 0.4696], ["Al", 0.1753, 0.4563, 0.8254], ["O", 0.9288, 0.2509, 0.9509], ["O", 0.493, 0.133, 0.8739], ["Al", 0.1616, 0.9338, 0.607], ["Al", 0.3768, 0.3985, 0.7644], ["O", 0.0175, 0.0495, 0.5054], ["Al", 0.7814, 0.9795, 0.855], ["Al", 0.6577, 0.4175, 0.7748], ["Al", 0.596, 0.6154, 0.9269], ["O", 0.1759, 0.802, 0.5813], ["O", 0.6025, 0.5431, 0.6482], ["Al", 0.1237, 0.2218, 0.6701], ["O", 0.49, 0.7649, 0.6335], ["O", 0.945, 0.7549, 0.94], ["O", 0.573, 0.6463, 0.5705], ["O", 0.6488, 0.5344, 0.7314], ["Al", 0.6845, 0.6221, 0.8428], ["O", 0.2518, 0.9993, 0.644], ["Al", 0.7105, 0.1273, 0.5362], ["Al", 0.8734, 0.4732, 0.8431], ["O", 0.4308, 0.8964, 0.8888], ["Al", 0.0275, 0.7537, 0.5978], ["Al", 0.1744, 0.1344, 0.5323], ["O", 0.4326, 0.4078, 0.7125], ["O", 0.224, 0.029, 0.7396], ["O", 0.1488, 0.8683, 0.9002], ["Al", 0.4125, 0.2953, 0.6703], ["Al", 0.2367, 0.4247, 0.9125], ["O", 0.0528, 0.6373, 0.5549], ["Al", 0.0165, 0.3066, 0.8031], ["O", 0.8426, 0.6332, 0.8556], ["O", 0.5129, 0.0507, 0.7999], ["O", 0.0898, 0.418, 0.9215], ["Al", 0.843, 0.7351, 0.8958], ["O", 0.3203, 0.0903, 0.5599], ["Al", 0.716, 0.8682, 0.6886], ["Al", 0.2782, 0.9451, 0.894], ["O", 0.5564, 0.5607, 0.8763], ["O", 0.4364, 0.9666, 0.4856], ["O", 0.1389, 0.5397, 0.6968], ["Al", 0.9563, 0.9863, 0.6615], ["Al", 0.6387, 0.0269, 0.7669], ["O", 0.7489, 0.3339, 0.7359], ["Al", 0.4411, 0.7308, 0.5801], ["Al", 0.9308, 0.1331, 0.9143], ["Al", 0.6288, 0.7343, 0.7572], ["O", 0.6603, 0.54, 0.9662], ["O", 0.3748, 0.8799, 0.9856], ["O", 0.042, 0.2232, 0.6201], ["O", 0.0465, 0.88, 0.6385], ["Al", 0.1817, 0.1671, 0.9325], ["O", 0.2823, 0.2714, 0.9131], ["O", 0.9695, 0.9402, 0.7689], ["O", 0.8027, 0.0035, 0.5367], ["O", 0.6139, 0.7195, 0.8102], ["O", 0.9267, 0.8397, 0.5664], ["O", 0.8168, 0.1223, 0.8758], ["O", 0.4244, 0.9172, 0.6984], ["Al", 0.6606, 0.5979, 0.5278], ["O", 0.0304, 0.7382, 0.7283], ["O", 0.7938, 0.5165, 0.5415], ["O", 0.1756, 0.4571, 0.6187], ["O", 0.5829, 0.058, 0.5566], ["O", 0.495, 0.2949, 0.9523], ["O", 0.4897, 0.4662, 0.7937], ["O", 0.639, 0.9326, 0.867], ["O", 0.6817, 0.8336, 0.5904], ["O", 0.7317, 0.7378, 0.5091], ["Al", 0.9423, 0.4037, 0.9331], ["O", 0.6309, 0.1119, 0.7193], ["Al", 0.629, 0.693, 0.623], ["O", 0.634, 0.96, 0.6564], ["Al", 0.1019, 0.3426, 0.5902], ["O", 0.9694, 0.4345, 0.593], ["Al", 0.0626, 0.0468, 0.7515], ["O", 0.0399, 0.091, 0.6943], ["O", 0.6836, 0.9216, 0.9504], ["Al", 0.1197, 0.692, 0.69], ["O", 0.124, 0.6335, 0.9804], ["O", 0.8279, 0.2473, 0.6692], ["Al", 0.5714, 0.95, 0.6034], ["O", 0.8981, 0.4599, 0.9823], ["O", 0.8609, 0.9111, 0.695], ["O", 0.3797, 0.2469, 0.7824], ["O", 0.6299, 0.1293, 0.985], ["O", 0.0397, 0.3567, 0.6788], ["O", 0.6874, 0.7249, 0.9012], ["O", 0.5147, 0.7349, 0.9485], ["Al", 0.9545, 0.5191, 0.5457], ["Al", 0.5686, 0.4093, 0.6213], ["O", 0.7336, 0.4931, 0.8141], ["O", 0.6473, 0.8882, 0.7409], ["O", 0.0749, 0.1485, 0.8909], ["O", 0.284, 0.7316, 0.5047], ["Al", 0.515, 0.0414, 0.6829], ["Al", 0.5863, 0.8535, 0.9143], ["Al", 0.449, 0.4806, 0.8487], ["Al", 0.887, 0.2018, 0.6197], ["Al", 0.9532, 0.0008, 0.5586], ["Al", 0.5009, 0.9922, 0.8523], ["O", 0.0375, 0.6557, 0.6407], ["O", 0.2338, 0.4569, 0.7724], ["O", 0.4128, 0.1574, 0.7016], ["O", 0.6191, 0.3945, 0.5715], ["Al", 0.4366, 0.2474, 0.9056], ["O", 0.8848, 0.8754, 0.8743], ["Al", 0.4072, 0.7547, 0.6829], ["O", 0.3746, 0.599, 0.669], ["Al", 0.2041, 0.6816, 0.5481], ["Al", 0.5107, 0.5482, 0.6978], ["O", 0.2728, 0.0405, 0.9414]]}, "definitions": "The barrier for holes is the channel's valence edge less the insulator's, and that for electrons is the insulator's conduction edge less the channel's. By our own rule, the glass's valence edge passes over one filled level for every 20 anions, which in oxides usually puts it 0.2 to 0.7 eV under the highest, and with nitrogen can put it further. Its conduction edge passes over up to as many empty levels that are spread over fewer than ten atoms.", "run_times": ["r²SCAN and HSE06 on the channel's crystal in our DFT code (8 atoms): 44 s on 16 vCPUs (Intel Xeon).", "melt, quench and vibrations of the glass with PET-MAD, 6 runs (125 atoms): 1,840 to 2,189 s each on 4 vCPUs (Intel Xeon).", "r²SCAN relaxation of the glass in our DFT code, 6 runs (125 atoms): 111 to 282 s each on 16 vCPUs (AMD EPYC, Intel Xeon).", "levels of the glass in our DFT code, once with HSE06 and twice with dielectric-dependent PBE0, 6 runs (125 atoms): 141 to 354 s each on 16 vCPUs (AMD EPYC, Intel Xeon).", "melt and quench of the insulator on the channel with PET-MAD, 10 runs (254 atoms): 666 to 2,299 s each on 16 vCPUs (AMD EPYC, Intel Xeon).", "r²SCAN relaxation of the stack in our DFT code, 10 runs (254 atoms): 163 to 1,017 s each on 16 vCPUs (AMD EPYC, Intel Xeon)."]}